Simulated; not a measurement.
{"formula": "CaLa2YTe4", "space_group": "P2/m", "property": "plasma frequency and Fermi velocity", "method": {"name": "r²SCAN+rVV10", "program": "The DFT code and BoltzTraP2 26.3.1", "known_error": "In our tests on 28 metals, its plasma frequencies missed the measured ones by 13% in the median and were mostly too high, most of all in the magnets Fe and FeSn, at 1.7 and 2.6 times the measured."}, "notes": ["BoltzTraP2 interpolated the bands from 12630 irreducible k-points. The sums over the Fermi surface are at 300 K, without spin–orbit coupling. The plasma frequency is Drude's, unscreened. All electrons are taken to have one mean free path λ, which isn't calculated. Correlations that make electrons heavier are left out."], "values": {"plasma_frequency_eV": 3.92, "rms_fermi_velocity_1e5_m_per_s": 5.95, "resistivity_times_mean_free_path_1e-16_ohm_m2": 20.2, "lowest_plasma_frequency_eV": 3.72, "highest_plasma_frequency_eV": 4.11, "resistivity_times_mean_free_path_along_best_axis_1e-16_ohm_m2": 18.8, "resistivity_times_mean_free_path_along_worst_axis_1e-16_ohm_m2": 21.9}, "structure": {"cell": {"a": 7.74, "b": 4.45, "c": 7.825, "beta": 108.9}, "sites": [["Ca", "1a", 0, 0, 0], ["La", "1f", 0, 0.5, 0.5], ["La", "1g", 0.5, 0, 0.5], ["Y", "1e", 0.5, 0.5, 0], ["Te", "2m", 0.2566, 0, 0.766], ["Te", "2n", 0.2468, 0.5, 0.2351]], "relaxed_in": "r²SCAN+rVV10", "starting_structure": "a calculated one from the Alexandria database"}, "ground_state": {"method": "r²SCAN+rVV10", "program": "dft", "energy_above_hull_meV_per_atom": 27, "magnetic_order": "none"}, "notes_on_the_results": {"notes": ["The plasma frequency is 4.11 eV along b, 3.91 at 6° from c and 3.72 at 6° from the normal to the bc plane, with a root mean square of 3.92. On their own k-mesh, these sums have 0.53 states per eV and atom at the Fermi level.", "The resistivity times λ is 18.8 × 10⁻¹⁶ Ω m² along b, 20.2 at 5° from c and 21.9 at 5° from the normal to the bc plane, with a harmonic mean of 20.2."]}, "run_times": {"this_property": ["r²SCAN+rVV10 single point with band energies, 18 runs (8 atoms, 180 k-points): from 12 s (bands at 91 k-points) to 63 s (bands at 2,105 k-points) on 16 vCPUs (AMD EPYC), summing to 11 min.", "BoltzTraP2, band interpolation and Boltzmann transport, 4 runs (8 atoms): from 4 s (4 bands, 91 irreducible k-points) to 10 s (5 bands, 1,688 irreducible k-points) on 4 vCPUs (AMD EPYC), summing to 22 s.", "BoltzTraP2, band interpolation and Boltzmann transport, 2 runs (8 atoms, 5 bands): 46 s (4,631 irreducible k-points) and 8.9 min (12,630 irreducible k-points) on 32 vCPUs (AMD EPYC).", "Together these used 8.1 vCPU-hours."]}}